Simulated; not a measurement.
{"formula": "Rh2FeIn", "space_group": "P4/mmm", "property": "electric field gradients and quadrupole couplings", "method": {"name": "r²SCAN", "program": "dft", "known_error": "In our tests on 74 crystals, none a known magnet or with a U, 83 quadrupole couplings lay typically 10% from the measured ones, but small ones can be far off, and in four salts with nearly degenerate d orbitals Fe's Mössbauer splittings were mostly 1.6 to 3 times too large."}, "notes": ["The gradients are for atoms at rest. Vzz is the tensor's principal value of largest size. A coupling is the size of eQVzz/h, for the isotope's tabulated quadrupole moment Q (Stone, IAEA, INDC(NDS)-0833, 2021).", "Spin–orbit coupling is left out, which can move the gradients at and beside In. In our tests it moved some heavy elements' by next to nothing, and Bi's in Bi₂Se₃ by over half.", "The gradients are those of the magnetic state, whose order, uneven filling of the orbitals or slight distortion can give a site a gradient or an asymmetry that the structure's symmetry forbids. Where it makes a site's atoms differ, the largest is given. An NQR line leaves out the hyperfine field of that order, which would split it.", "The remaining notes are on the crystal's structure and ground state.", "r²SCAN puts the magnetic metals Cr, Fe and Co too low in energy beside many of their compounds, so one that has been made can seem unstable, most of all where that element is among its competing phases.", "r²SCAN can give a metal moments that are too large, or that the real one lacks, and can choose the wrong order."], "caution": "Some of these results are doubtful; see the notes after them.", "values": {"sites": {"Rh": {"Vzz_1e21_V_per_m2": -1.28, "asymmetry": 0.9}, "Fe": {"Vzz_1e21_V_per_m2": 1.86, "asymmetry": 0.0}, "In": {"Vzz_1e21_V_per_m2": 2.32, "asymmetry": 0.0, "Vzz_axis": "along c", "isotope": "115In", "quadrupole_coupling_size_MHz": 43.3, "highest_NQR_line_MHz": 7.22}}}, "structure": {"cell": {"a": 4.349, "c": 3.15}, "sites": [["Rh", "2e", 0, 0.5, 0.5], ["Fe", "1a", 0, 0, 0], ["In", "1c", 0.5, 0.5, 0]], "relaxed_in": "r²SCAN", "starting_structure": "a calculated one from the Alexandria database"}, "ground_state": {"method": "r²SCAN", "program": "dft", "energy_above_hull_meV_per_atom": 50, "magnetic_order": "antiferromagnetic"}, "notes_on_the_results": {"notes": ["By Löwdin's projections, In's p orbital along the axis of Vzz holds 0.71 electrons, and the two across it 0.84 each on average. These counts move charge from anions to cations, so they compare only between sites with like neighbours, and to about 0.03 electron. In our tests an imbalance of under 0.2 electron followed the gradient poorly.", "At Rh and Fe, a coarser mesh of k-points may change the gradient by up to a quarter, or by 0.04 × 10²¹ V/m² where it is small.", "Where the asymmetry is near 1, Vzz's sign and axis say little.", "The remaining notes are on the crystal's structure and ground state.", "Another structure of this formula, one from the Materials Project in space group Fm-3m, lies 31 meV per atom below the crystal."]}, "run_times": {"this_property": ["r²SCAN single point with electric field gradients, 2 runs (8 atoms, spin-polarised): 19 s (1,536 k-points) and 31 s (3,388 k-points) on 16 vCPUs (Intel Xeon).", "r²SCAN single point (8 atoms, 720 k-points, spin-polarised): 73 s on 4 vCPUs (Intel Xeon).", "Together these used 18 vCPU-minutes."]}}